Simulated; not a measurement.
{"formula": "Y2Zr8O19", "space_group": "P-4m2", "property": "Pockels effect", "method": {"name": "r²SCAN perturbation theory for χ⁽²⁾, the Raman tensors, the Born charges and the vibrations at Γ, in a clamped cell at 0 K and at low optical frequency", "program": "The DFT code, with our own scripts for combining those by Veithen, Gonze and Ghosez's formula", "known_error": "In our tests of χ⁽²⁾, from which the electrons' part follows, on 17 crystals with gaps over 1.5 eV in r²SCAN, a main entry was typically 15% from the one measured with infrared light and at worst 3 times it, in NaNO₂, and small entries were far rougher."}, "notes": ["The electrons' response keeps r²SCAN's own gap, which is about 2.9 eV on its k-mesh, though a mesh can miss the band edges. The electrons' part of r doesn't rest on the vibrations, and is given for its own best directions.", "The remaining notes are on the crystal's structure and ground state.", "The gap in r²SCAN is typically 20 to 30% too narrow, by our tests."], "structure": {"cell": {"a": 3.623, "c": 26.03}, "sites": [["Y", "2g", 0, 0.5, 0.4415], ["Zr", "2g", 0, 0.5, 0.0488], ["Zr", "2g", 0, 0.5, 0.2454], ["Zr", "2g", 0, 0.5, 0.6555], ["Zr", "2g", 0, 0.5, 0.8532], ["O", "1a", 0, 0, 0], ["O", "1b", 0.5, 0.5, 0], ["O", "1c", 0.5, 0.5, 0.5], ["O", "2e", 0, 0, 0.1017], ["O", "2e", 0, 0, 0.2028], ["O", "2e", 0, 0, 0.3031], ["O", "2e", 0, 0, 0.4022], ["O", "2f", 0.5, 0.5, 0.0942], ["O", "2f", 0.5, 0.5, 0.1898], ["O", "2f", 0.5, 0.5, 0.287], ["O", "2f", 0.5, 0.5, 0.3855]], "relaxed_in": "r²SCAN", "starting_structure": "a calculated one from the Alexandria database"}, "values": {"largest_r_pm_per_V": null, "largest_n3r_pm_per_V": null, "largest_n3r_over_the_permittivity_along_the_field_pm_per_V": null, "largest_electrons_part_pm_per_V": 0.21, "refractive_indices_for_light_polarised": {"across c": 2.25, "along c": 2.169}}, "measured": ["Measured on Zr0.8Y0.2O1.9 (alloy, Fm-3m): refractive index 1.93 (film, visible range, approximate, packing density about 0.90, transmittance and reflectance fit)."], "ground_state": {"method": "r²SCAN", "program": "dft", "energy_above_hull_meV_per_atom": 103, "magnetic_order": "none"}, "notes_on_the_results": {"notes": ["No r is given. A vibration at Γ is imaginary, at 54i cm⁻¹, so in r²SCAN the crystal would distort, unless zero-point motion or heat holds it. The ions' response is given only at a minimum. That vibration's kinetic energy is 85% O and 11% Zr. Moving the atoms along the vibration at 54i cm⁻¹ would lower the space group to Pmm2."]}, "run_times": {"this_property": ["r²SCAN DFPT Raman tensors and χ⁽²⁾ with their ground state (29 atoms, 49 k-points, further k-points of its own for the field's response): 3.2 min on 16 vCPUs (Intel Xeon).", "r²SCAN DFPT Γ-point phonons, permittivity and Born charges with their ground state (29 atoms, 64 k-points, further k-points of its own for the field's response): 3.7 min on 16 vCPUs (AMD EPYC).", "Together these used 1.8 vCPU-hours."]}}